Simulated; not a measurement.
{"material": "NiGa5", "space_group": "I4/mcm (140)", "method": "Plane-wave PAW DFT in our DFT code, on a perfect, fully ordered crystal, which may really be disordered, or stable only at another pressure or temperature. The main method, r²SCAN, relaxed it at 0 K within its space group, and searched its primitive cell for a lower electronic or magnetic state. Its Fermi surface is in r²SCAN, PBEsol, LAK (the meta-GGA of Lebeda, Aschebrock and Kümmel), HSE06 and r²SCAN with spin–orbit coupling, all from that structure and any moments, with no further search. Spin–orbit coupling is left out unless it's named. The interpolated bands were cut into sheets at a row of energies, for a thermal mean at 295 K, and Chambers's formula was summed over the electrons' semiclassical orbits on them, without magnetic breakdown. Except in any section on phonons, the scattering isn't calculated. Every state is assumed to have either the same mean free path λ or the same relaxation time, whose size then cancels from the weak-field Hall coefficient. In r²SCAN, PBEsol, LAK, HSE06 and r²SCAN with spin–orbit coupling the sheets are the program's coarser ones, since the run with the usual ones failed. The Hall tensors for assumed scattering in r²SCAN, PBEsol, LAK, HSE06 and r²SCAN with spin–orbit coupling, at 295 K, and any bands' parts of them, come instead from further runs, in which our own code summed the weak-field limit of Chambers's formula over the sheets' triangles, with no orbits. Those sheets were cut at the usual accuracy, though in PBEsol, LAK, HSE06 and r²SCAN with spin–orbit coupling without the program's optional refinement.", "definitions": "The Hall tensor R is that of E = (R B) × J, and is negative for electrons. Its mean is a third of its trace. The Hall density is 1/|eR|, from that mean, and counts the carriers only for a single round pocket. ρλ is the resistivity times an equal path, and its mean is that of the mean conductivity. The Hall mobility is the size of the mean R over the mean resistivity, so in an anisotropic metal it mixes directions. It's left out where the anisotropy is extreme, or puts it above the mobility for every choice of axes. The ballistic conductance is per area of the named plane. x lies along a, y in the plane of a and b, and z at right angles to both.", "tests": "Our tests, as shares of a Hall tensor's largest component (or of 0.5e-10 m³/C, if that is more), for assumed scattering: in the main method, finer meshes and sheets moved about 4,000 metals' tensors at 0 K by a median 0.3%, about one in 100 by over 10%, and the worst by 56%. Our own sum over the triangles stands in for the orbits where the usual sheets failed, where ρλ differs over tenfold between directions, or where the tensors at 0 and 295 K lie very far apart. In PBEsol, VASP with BoltzTraP2 repeated 131 cells of up to 8 atoms within a median 2.5% for equal paths and 5% for equal times, though a tenth were over about 20% off, and the worst 73%. The finer settings moved the mean transverse magnetoresistance at 100 T nm by a median 0.3% of itself and up to 20%, where it's over 0.001%. HSE06's k-mesh is twice as coarse as the others', and neither it nor the phonons' meshes were tested.", "lab_check": "Our Hall coefficients missed their lab check, which was fixed beforehand for equal paths. In 15 nonmagnetic compounds at room temperature, two of them silicides and none an aluminide, the main method's differed from the measured ones by a median 59%, with one sign wrong, and 5 of 14 elements' signs were wrong too. For equal times the compounds' differed by 57%, with no sign wrong. With the phonons' own scattering they differed by 39%, with no sign wrong, in the 14 that gave a value. Most of the measurements are of films or were read off figures, and three doubtful ones were left out. Other studies of three of our worst misses, which we looked for only afterwards, differ from those used by up to tenfold and lie nearer to ours, so these figures may overstate our errors up to twofold.", "series": ["The Ga–Ni system: Hall coefficients"], "doubts": ["Some of these results are doubtful; see the notes after them."], "with_the_phonons'_scattering": "Its phonons weren't calculated, so its stability is unchecked too.", "Hall_coefficient_at_295_K_for_assumed_scattering_1e-10_m3_C": {"r²SCAN": {"equal_mean_free_paths": {"field along a": 0.397, "field along c": -5.29, "mean": -1.5}, "equal_relaxation_times": {"field along a": 3.7, "field along c": 3.56, "mean": 3.65}}, "PBEsol": {"equal_mean_free_paths": {"field along a": 0.848, "field along c": -3.73, "mean": -0.678}, "equal_relaxation_times": {"field along a": 3.43, "field along c": 3.66, "mean": 3.5}}, "LAK": {"equal_mean_free_paths": {"field along a": -0.334, "field along c": -6.96, "mean": -2.54}, "equal_relaxation_times": {"field along a": 3.95, "field along c": 2.35, "mean": 3.41}}, "HSE06": {"equal_mean_free_paths": {"field along a": -0.227, "field along c": -5.61, "mean": -2.02}, "equal_relaxation_times": {"field along a": 3.07, "field along c": 1.62, "mean": 2.58}}, "r²SCAN with spin–orbit coupling": {"equal_mean_free_paths": {"field along a": 0.52, "field along c": -4.8, "mean": -1.25}, "equal_relaxation_times": {"field along a": 3.8, "field along c": 3.82, "mean": 3.81}}}, "its_mean_for_equal_paths": {"sign": "All 5 methods with a value have it negative, though they share that assumption.", "range_across_methods_1e-10_m3_C": 1.86, "as_percent_of_their_mean_size": 120.0, "equal_times_give_the_opposite_sign_in": ["r²SCAN", "PBEsol", "LAK", "HSE06", "r²SCAN with spin–orbit coupling"]}, "by_band_in_r²SCAN_for_equal_paths": {"about": "The bands near the Fermi level, upwards in energy, but for those with next to no part. Two that a screw axis sticks together on a face of the zone count as one.", "bands": [{"percent_of_the_conductivity": 0.0, "part_of_the_mean_Hall_coefficient_1e-10_m3_C": 0.018}, {"percent_of_the_conductivity": 52.7, "part_of_the_mean_Hall_coefficient_1e-10_m3_C": 7.53}, {"percent_of_the_conductivity": 45.7, "part_of_the_mean_Hall_coefficient_1e-10_m3_C": -8.03}, {"percent_of_the_conductivity": 1.5, "part_of_the_mean_Hall_coefficient_1e-10_m3_C": -0.939}, {"percent_of_the_conductivity": 0.1, "part_of_the_mean_Hall_coefficient_1e-10_m3_C": -0.077}]}, "magnetoresistance": {"about": "The rise of the resistivity in a field, in % and to no finer than 0.001, for equal paths. It depends only on the field times the path. A mean is over fields and currents along x, y and z. These values have no lab check.", "transverse_mean": {"r²SCAN": {"100 T nm": 4.1, "1000 T nm": 110.0}, "PBEsol": {"100 T nm": 4.1, "1000 T nm": 100.0}, "LAK": {"100 T nm": 4.2, "1000 T nm": 110.0}, "HSE06": {"100 T nm": 4.0, "1000 T nm": 110.0}, "r²SCAN with spin–orbit coupling": {"100 T nm": 3.9, "1000 T nm": 110.0}}, "longitudinal_mean": {"r²SCAN": {"100 T nm": 2.2, "1000 T nm": 30.0}, "PBEsol": {"100 T nm": 2.1, "1000 T nm": 30.0}, "LAK": {"100 T nm": 2.3, "1000 T nm": 34.0}, "HSE06": {"100 T nm": 2.2, "1000 T nm": 33.0}, "r²SCAN with spin–orbit coupling": {"100 T nm": 2.1, "1000 T nm": 30.0}}, "in_r²SCAN_at_100_T_nm": {"field along x": {"current along x": 2.9, "current along y": 6.0, "current along z": 3.6}, "field along y": {"current along x": 6.0, "current along y": 2.9, "current along z": 3.6}, "field along z": {"current along x": 2.6, "current along y": 2.6, "current along z": 0.66}}}, "Fermi_surface": {"r²SCAN": {"rho_lambda_1e-16_ohm_m2": {"along a": 28.0, "along c": 10.8, "mean": 18.3}, "mean_speed_1e5_m_s": 9.57, "ballistic_conductance_1e15_S_m2": {"(001)": 0.549, "(100)": 0.305, "(110)": 0.282, "(101)": 0.415, "(111)": 0.377}}, "PBEsol": {"rho_lambda_1e-16_ohm_m2": {"along a": 25.2, "along c": 10.4, "mean": 17.1}, "mean_speed_1e5_m_s": 9.26, "ballistic_conductance_1e15_S_m2": {"(001)": 0.579, "(100)": 0.335, "(110)": 0.312, "(101)": 0.443, "(111)": 0.406}}, "LAK": {"rho_lambda_1e-16_ohm_m2": {"along a": 29.8, "along c": 11.6, "mean": 19.6}, "mean_speed_1e5_m_s": 9.11, "ballistic_conductance_1e15_S_m2": {"(001)": 0.513, "(100)": 0.286, "(110)": 0.263, "(101)": 0.391, "(111)": 0.353}}, "HSE06": {"rho_lambda_1e-16_ohm_m2": {"along a": 25.1, "along c": 11.0, "mean": 17.6}, "mean_speed_1e5_m_s": 10.6, "ballistic_conductance_1e15_S_m2": {"(001)": 0.552, "(100)": 0.332, "(110)": 0.308, "(101)": 0.434, "(111)": 0.398}}, "r²SCAN with spin–orbit coupling": {"rho_lambda_1e-16_ohm_m2": {"along a": 28.3, "along c": 10.9, "mean": 18.4}, "mean_speed_1e5_m_s": 9.54, "ballistic_conductance_1e15_S_m2": {"(001)": 0.547, "(100)": 0.302, "(110)": 0.281, "(101)": 0.413, "(111)": 0.375}}}, "at_0_K": {"Hall_coefficient_1e-10_m3_C": {"r²SCAN": {"equal_mean_free_paths": {"field along a": 0.218, "field along c": -6.48, "mean": -2.02}, "equal_relaxation_times": {"field along a": 3.75, "field along c": 3.7, "mean": 3.73}}}, "largest_change_of_a_component_with_finer_meshes_and_sheets_in_r²SCAN": {"equal_mean_free_paths": {"1e-10_m3_C": 0.01, "percent_of_the_largest_component": 0.2}, "equal_relaxation_times": {"1e-10_m3_C": 0.009, "percent_of_the_largest_component": 0.2}}}, "copper_calculated_likewise": {"Hall_coefficient_at_295_K_1e-10_m3_C": {"with_the_phonons'_scattering": {"r²SCAN": -0.399, "PBEsol": -0.389, "RPBE": -0.477}, "equal_mean_free_paths": {"r²SCAN": -0.357, "PBEsol": -0.358, "LAK": -0.35, "HSE06": -0.375}, "equal_relaxation_times": {"r²SCAN": -0.452, "PBEsol": -0.453, "LAK": -0.444, "HSE06": -0.472}}, "transverse_magnetoresistance_at_100_T_nm_percent": {"r²SCAN": 0.027, "PBEsol": 0.027, "LAK": 0.027, "HSE06": 0.028}}, "structure_in_r²SCAN": {"conventional_cell": {"lengths_A": [6.2757, 6.2757, 9.5984], "angles_deg": [90.0, 90.0, 90.0]}, "primitive_vectors_A": [[-3.1379, 3.1379, 4.7992], [3.1379, -3.1379, 4.7992], [3.1379, 3.1379, -4.7992]], "fractional_sites": [["Ni", 0.25, 0.25, 0.0], ["Ni", 0.75, 0.75, 0.0], ["Ga", 0.0, 0.0, 0.0], ["Ga", 0.5, 0.5, 0.0], ["Ga", 0.7937, 0.2937, 0.801], ["Ga", 0.4927, 0.9927, 0.199], ["Ga", 0.2937, 0.4927, 0.5], ["Ga", 0.9927, 0.7937, 0.5], ["Ga", 0.0073, 0.2063, 0.5], ["Ga", 0.7063, 0.5073, 0.5], ["Ga", 0.5073, 0.0073, 0.801], ["Ga", 0.2063, 0.7063, 0.199]]}, "notes_on_the_results": {"doubts": ["The mean Hall coefficient's sign depends on the scattering: r²SCAN's for equal paths is the opposite of that for equal times, and so may be wrong.", "In r²SCAN its bands' parts of the mean Hall coefficient for equal paths nearly cancel, so unequal scattering could change even its sign.", "In r²SCAN its ρλ differs 2.6-fold between directions, so a polycrystal's Hall coefficient can lie far from this mean."]}, "run_times": ["r²SCAN relaxation of the crystal, with a search for lower electronic states, in our DFT code (12 atoms): 605 s on 32 vCPUs (AMD EPYC 9755).", "r²SCAN Fermi sheets at 295 K, with their orbits in a magnetic field, in our DFT code, in which at least one calculation stopped for want of memory: 198 s on 16 vCPUs (Intel Xeon).", "r²SCAN Fermi sheets at 295 K, with their orbits in a magnetic field, in our DFT code (12 atoms): 116 s on 16 vCPUs (AMD EPYC).", "r²SCAN Fermi sheets at 0 K, with their orbits in a magnetic field, in our DFT code, 2 runs (12 atoms): 45 to 137 s each on 16 vCPUs (AMD EPYC, Intel Xeon).", "PBEsol Fermi sheets at 295 K, with their orbits in a magnetic field, in our DFT code, in which at least one calculation stopped for want of memory: 109 s on 16 vCPUs (Intel Xeon).", "PBEsol Fermi sheets at 295 K, with their orbits in a magnetic field, in our DFT code (12 atoms): 65 s on 16 vCPUs (AMD EPYC).", "LAK Fermi sheets at 295 K, with their orbits in a magnetic field, in our DFT code, in which at least one calculation stopped for want of memory: 91 s on 16 vCPUs (Intel Xeon).", "LAK Fermi sheets at 295 K, with their orbits in a magnetic field, in our DFT code (12 atoms): 82 s on 16 vCPUs (AMD EPYC).", "HSE06 Fermi sheets at 295 K, with their orbits in a magnetic field, in our DFT code, in which at least one calculation stopped for want of memory: 262 s on 16 vCPUs (Intel Xeon).", "HSE06 Fermi sheets at 295 K, with their orbits in a magnetic field, in our DFT code (12 atoms): 92 s on 16 vCPUs (AMD EPYC).", "r²SCAN with spin–orbit coupling Fermi sheets at 295 K, with their orbits in a magnetic field, in our DFT code, in which at least one calculation stopped for want of memory: 624 s on 16 vCPUs (Intel Xeon).", "r²SCAN with spin–orbit coupling Fermi sheets at 295 K, with their orbits in a magnetic field, in our DFT code (12 atoms): 323 s on 16 vCPUs (AMD EPYC 9755).", "r²SCAN Fermi sheets at 295 K, for the sum over their triangles, in our DFT code (12 atoms): 455 s on 16 vCPUs (AMD EPYC).", "PBEsol Fermi sheets at 295 K, for the sum over their triangles, in our DFT code, in which at least one calculation stopped for want of memory: 50 s on 16 vCPUs (Intel Xeon).", "PBEsol Fermi sheets at 295 K, for the sum over their triangles, in our DFT code (12 atoms): 37 s on 32 vCPUs (AMD EPYC).", "LAK Fermi sheets at 295 K, for the sum over their triangles, in our DFT code (12 atoms): 123 s on 16 vCPUs (Intel Xeon).", "HSE06 Fermi sheets at 295 K, for the sum over their triangles, in our DFT code (12 atoms): 386 s on 16 vCPUs (Intel Xeon).", "r²SCAN with spin–orbit coupling Fermi sheets at 295 K, for the sum over their triangles, in our DFT code, in which at least one calculation stopped for want of memory: 432 s on 16 vCPUs (Intel Xeon).", "r²SCAN with spin–orbit coupling Fermi sheets at 295 K, for the sum over their triangles, in our DFT code (12 atoms): 140 s on 32 vCPUs (Intel Xeon)."]}